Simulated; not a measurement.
{"formula": "Ag5ZnGa2", "space_group": "Immm", "property": "relaxed structure and formation energy", "method": {"name": "r²SCAN", "program": "dft", "known_error": "On alloys and other crystals with few anions or none in our tests, it missed measured formation enthalpies by 0.05 eV per atom and volumes by 1.5% on average. Its competing phases and elements may have used any of our builds. Put on one zero, their energies agreed within 0.13 meV per atom in nine of ten, but about one magnetic run in fifty ended in another state."}, "notes": ["A learned potential took the relaxation's first steps, and DFT finished it. No distortion of lower symmetry was looked for, except any that an order of spins or orbitals brings, so the crystal may be unstable against one.", "The hull is built from a list of measured and predicted phases of these elements, in the same method. Most of those were relaxed by a learned potential and then loosely by DFT, which in a few left the potential's cell as it was.", "In our tests the cohesive energies of 22 transition metals missed by 0.4 eV per atom on average, and a compound carries its elements' errors in proportion.", "The states at the Fermi level are averaged over about 0.1 eV.", "A label such as Ag1 counts that element's sites, in the structure's order.", "The formation energy is relative to fcc Ag, hcp Zn and α-Ga.", "Our list of phases has no other structure of this formula, so none was compared."], "structure": {"cell": {"a": 2.999, "b": 7.168, "c": 12.794}, "sites": [["Ag", "2a", 0, 0, 0], ["Ag", "8l", 0, 0.2187, 0.3771], ["Zn", "2d", 0.5, 0, 0.5], ["Ga", "4i", 0, 0, 0.2111]], "relaxed_in": "r²SCAN", "before_relaxation": {"source": "a calculated one from the Alexandria database", "space_group": "Immm", "cell": {"a": 3.036, "b": 7.313, "c": 12.835}, "sites": [["Ag", "2a", 0, 0, 0], ["Ag", "8l", 0, 0.2215, 0.3768], ["Zn", "2d", 0.5, 0, 0.5], ["Ga", "4i", 0, 0, 0.2125]]}}, "values": {"formation_energy_eV_per_atom": 0.055, "energy_above_hull_meV_per_atom": 84, "cohesive_energy_eV_per_atom": 2.63, "band_gap_eV": 0.0, "states_at_fermi_level_per_eV_per_atom": 0.28, "unenhanced_sommerfeld_coefficient_mJ_per_K2_per_mol_of_atoms": 0.67, "density_g_per_cm3": 8.99, "volume_Å3_per_atom": 17.19, "magnetic_order": "none", "dimensions_of_bonding": 3, "is_polar": false, "nearest_neighbours_Å": {"Ag–Ga": 2.64, "Ag–Zn": 2.68}, "neighbours": {"Ag1": "2 Ga at 2.70 Å and 10 Ag (8 at 2.96 and 2 at 3.00 Å) [cuboctahedron]", "Ag2": "3 Ga (1 at 2.64 and 2 at 2.75 Å), 2 Zn at 2.68 Å and 6 Ag at 2.96 to 3.15 Å", "Zn": "8 Ag at 2.68 Å and 2 Zn at 3.00 Å", "Ga": "7 Ag (2 at 2.64, 1 at 2.70 and 4 at 2.75 Å) and 2 Ga at 3.00 Å"}, "shortest_distances_of_other_pairs_Å": {"Zn–Ga": 3.99}, "lowest_mixture_of_other_formulas": [{"formula": "Ag4ZnGa", "space_group": "Pnma", "share_of_atoms": 0.75, "formation_energy_eV_per_atom": -0.036, "structure_is_from": "Alexandria"}, {"formula": "Ag3Ga", "space_group": "R3", "share_of_atoms": 0.167, "formation_energy_eV_per_atom": -0.014, "structure_is_by_analogy": true}, {"formula": "Ga", "share_of_atoms": 0.083}], "energy_above_that_mixture_meV_per_atom": 84}, "notes_on_the_results": {"notes": ["No lower state came from starting with parallel spins."]}, "run_times": {"relaxation_and_ground_state": ["The learned potential PET-MAD, first guess at the structure, which DFT may not use (8 atoms): 12 s on 4 vCPUs (Intel Xeon).", "r²SCAN single point, 5 runs (8 atoms): from 10 s (64 k-points, spin-polarised) to 43 s (640 k-points) on 4 vCPUs (Intel Xeon), summing to 1.9 min.", "r²SCAN relaxation, 2 runs (8 atoms): 12 s (320 k-points, 6 steps) and 27 s (640 k-points, 5 steps) on 16 vCPUs (Intel Xeon).", "r²SCAN single point with band energies (8 atoms, 320 k-points, bands at 267 k-points): 14 s on 16 vCPUs (Intel Xeon).", "Together these used 23 vCPU-minutes."]}}